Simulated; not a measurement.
{"material": "amorphous Al₀.₈Si₀.₂O₁.₆ on 4H-SiC", "family": "amorphous insulators on GaN and silicon carbide", "design": {"channel": "4H-SiC", "host": "Al", "guest": "Si", "share": 0.2, "nitrogen": 0}, "what": "one periodic stack of amorphous Al₀.₈Si₀.₂O₁.₆ and 4H-SiC(0001), with two interfaces", "formula": "Al36C120H24O84Si129", "method": "Quenched from the melt with the learned potential PET-MAD, and partly relaxed in r²SCAN with the channel's inner planes held. The barriers use this stack's line-up, HSE06 edges for the channel, and dielectric-dependent PBE0 edges for the vibrating glass. The channel is two mirrored halves, whose backs are capped with hydrogen and face each other across a gap.", "check_against_measurements": {"summary": "Barriers for holes were compared with 18 photoemission values from three groups, mostly of simple oxides on GaN. A change of insulator within one group's values was 0.63 eV off, against 1.03 eV for predicting no change, but among the metal oxides alone it was hardly better than predicting no change. Barriers for electrons failed the same check (1.6 eV off, no better than no change), and oxynitrides, the interface's own dipole and the other properties are unchecked.", "properties": {"barrier for holes": {"bar": "missed, with an error in a change of 0.63 eV, where 0.5 was allowed and predicting no change gives 1.03", "least_change_taken_as_resolved": "0.65 eV"}}, "failed": {"barrier for electrons": "an error in a change of 1.63 eV, against a bar of 0.50 and 1.60 for predicting no change"}}, "known_limit": "Against 12 measured cases on GaN and SiC, ten of this method's conduction edges were within about 0.8 eV, as often high as low. MgO's was about 3 eV too low, and that of an oxide of Al and Ti 1.5 eV too high. So a change in the barrier for electrons between insulators was no better than predicting none.", "caveats": ["By our own rule, a cell is partly crystallised if its cations' strongest Bragg peak is over half a perfect crystal's. Glassy ones have 0.15 to 0.4 of it, and some lie between.", "The hybrid's gaps of these glasses can miss those of real films by about 2 eV either way. Silica's is 9.9 eV against a measured 8.9 (Afanas'ev and Stesmans, 2000), and MgO's barriers on GaN are 2.3 eV for holes and 0.1 for electrons, against a measured 1.2 and 2.8 (Supardan and colleagues, 2019)."], "against_photoemission": "This very pair wasn't compared. In the check's Al₂O₃ on 4H-SiC, the insulator's conduction edge over the channel's valence edge is 0.82 eV below one group's measured value, and the barrier for holes is 0.71 eV above one group's measured value. This design may miss by another amount.", "quench_ps": 13.8, "partly_crystallised": false, "strongest_bragg_peak_of_the_cations": 0.222, "barriers_ev": {"electrons": 0.975, "holes": 3.421}, "r2scan_gap_at_one_k_point_ev": 3.021, "largest_force_left_ev_angstrom": 0.066, "structure_from_learned_potential": {"lattice_angstrom": [[9.228, 5.328, 0.0], [-9.228, 5.328, 0.0], [0.0, 0.0, 46.255]], "sites_fractional": [["Si", 0.9988, 0.4995, 0.595], ["Si", 0.1704, 0.8386, 0.5943], ["Si", 0.0038, 0.0034, 0.5924], ["Si", 0.1735, 0.3382, 0.5929], ["Si", 0.3364, 0.6699, 0.5919], ["Si", 0.3332, 0.1691, 0.592], ["Si", 0.5061, 0.506, 0.5905], ["Si", 0.6735, 0.8378, 0.5931], ["Si", 0.4982, 0.0005, 0.5929], ["Si", 0.6676, 0.3354, 0.5924], ["Si", 0.831, 0.6643, 0.592], ["Si", 0.8301, 0.1663, 0.5944], ["C", 0.166, 0.6681, 0.5806], ["C", 0.3332, 0.0024, 0.5787], ["C", 0.1677, 0.1688, 0.5784], ["C", 0.3377, 0.5045, 0.5782], ["C", 0.5041, 0.8362, 0.5793], ["C", 0.5012, 0.3349, 0.5787], ["C", 0.6701, 0.6708, 0.5778], ["C", 0.8374, 0.0054, 0.5794], ["C", 0.6666, 0.1676, 0.5796], ["C", 0.835, 0.5005, 0.5789], ["C", 0.0007, 0.8333, 0.5801], ["C", 0.0004, 0.3334, 0.5811], ["Si", 0.1658, 0.6668, 0.5389], ["Si", 0.333, 0.0002, 0.5381], ["Si", 0.1664, 0.1668, 0.538], ["Si", 0.334, 0.5009, 0.5378], ["Si", 0.5009, 0.8338, 0.5384], ["Si", 0.5001, 0.3332, 0.5379], ["Si", 0.6671, 0.6676, 0.5376], ["Si", 0.8342, 0.0016, 0.5384], ["Si", 0.6668, 0.1668, 0.5384], ["Si", 0.834, 0.5001, 0.5382], ["Si", 0.0003, 0.8331, 0.5386], ["Si", 0.9996, 0.333, 0.5391], ["C", 0.1667, 0.5, 0.5245], ["C", 0.3333, 0.8333, 0.5245], ["C", 0.1667, 1.0, 0.5245], ["C", 0.3333, 0.3333, 0.5245], ["C", 0.5, 0.6667, 0.5245], ["C", 0.5, 0.1667, 0.5245], ["C", 0.6667, 0.5, 0.5245], ["C", 0.8333, 0.8333, 0.5245], ["C", 0.6667, 1.0, 0.5245], ["C", 0.8333, 0.3333, 0.5245], ["C", 0.0, 0.6667, 0.5245], ["C", 0.0, 0.1667, 0.5245], ["Si", 0.1667, 0.5, 0.4836], ["Si", 0.3333, 0.8333, 0.4836], ["Si", 0.1667, 1.0, 0.4836], ["Si", 0.3333, 0.3333, 0.4836], ["Si", 0.5, 0.6667, 0.4836], ["Si", 0.5, 0.1667, 0.4836], ["Si", 0.6667, 0.5, 0.4836], ["Si", 0.8333, 0.8333, 0.4836], ["Si", 0.6667, 1.0, 0.4836], ["Si", 0.8333, 0.3333, 0.4836], ["Si", 0.0, 0.6667, 0.4836], ["Si", 0.0, 0.1667, 0.4836], ["C", 0.1667, 0.6667, 0.47], ["C", 0.3333, 0.0, 0.47], ["C", 0.1667, 0.1667, 0.47], ["C", 0.3333, 0.5, 0.47], ["C", 0.5, 0.8333, 0.47], ["C", 0.5, 0.3333, 0.47], ["C", 0.6667, 0.6667, 0.47], ["C", 0.8333, 0.0, 0.47], ["C", 0.6667, 0.1667, 0.47], ["C", 0.8333, 0.5, 0.47], ["C", 0.0, 0.8333, 0.47], ["C", 0.0, 0.3333, 0.47], ["Si", 0.1667, 0.6667, 0.4291], ["Si", 0.3333, 0.0, 0.4291], ["Si", 0.1667, 0.1667, 0.4291], ["Si", 0.3333, 0.5, 0.4291], ["Si", 0.5, 0.8333, 0.4291], ["Si", 0.5, 0.3333, 0.4291], ["Si", 0.6667, 0.6667, 0.4291], ["Si", 0.8333, 0.0, 0.4291], ["Si", 0.6667, 0.1667, 0.4291], ["Si", 0.8333, 0.5, 0.4291], ["Si", 0.0, 0.8333, 0.4291], ["Si", 0.0, 0.3333, 0.4291], ["C", 1.0, 0.5, 0.4157], ["C", 0.1667, 0.8333, 0.4157], ["C", 0.0, 0.0, 0.4157], ["C", 0.1667, 0.3333, 0.4157], ["C", 0.3333, 0.6667, 0.4157], ["C", 0.3333, 0.1667, 0.4157], ["C", 0.5, 0.5, 0.4157], ["C", 0.6667, 0.8333, 0.4157], ["C", 0.5, 1.0, 0.4157], ["C", 0.6667, 0.3333, 0.4157], ["C", 0.8333, 0.6667, 0.4157], ["C", 0.8333, 0.1667, 0.4157], ["Si", 1.0, 0.5, 0.3747], ["Si", 0.1667, 0.8333, 0.3747], ["Si", 0.0, 0.0, 0.3747], ["Si", 0.1667, 0.3333, 0.3747], ["Si", 0.3333, 0.6667, 0.3747], ["Si", 0.3333, 0.1667, 0.3747], ["Si", 0.5, 0.5, 0.3747], ["Si", 0.6667, 0.8333, 0.3747], ["Si", 0.5, 1.0, 0.3747], ["Si", 0.6667, 0.3333, 0.3747], ["Si", 0.8333, 0.6667, 0.3747], ["Si", 0.8333, 0.1667, 0.3747], ["C", 0.1667, 0.6667, 0.3611], ["C", 0.3333, 0.0, 0.3611], ["C", 0.1667, 0.1667, 0.3611], ["C", 0.3333, 0.5, 0.3611], ["C", 0.5, 0.8333, 0.3611], ["C", 0.5, 0.3333, 0.3611], ["C", 0.6667, 0.6667, 0.3611], ["C", 0.8333, 0.0, 0.3611], ["C", 0.6667, 0.1667, 0.3611], ["C", 0.8333, 0.5, 0.3611], ["C", 0.0, 0.8333, 0.3611], ["C", 0.0, 0.3333, 0.3611], ["H", 0.1667, 0.6667, 0.338], ["H", 0.3333, 0.0, 0.338], ["H", 0.1667, 0.1667, 0.338], ["H", 0.3333, 0.5, 0.338], ["H", 0.5, 0.8333, 0.338], ["H", 0.5, 0.3333, 0.338], ["H", 0.6667, 0.6667, 0.338], ["H", 0.8333, 0.0, 0.338], ["H", 0.6667, 0.1667, 0.338], ["H", 0.8333, 0.5, 0.338], ["H", 0.0, 0.8333, 0.338], ["H", 0.0, 0.3333, 0.338], ["Si", 0.9974, 0.5052, 0.0014], ["Si", 0.1653, 0.8377, 0.0001], ["Si", 0.0033, 0.0073, 0.9988], ["Si", 0.1656, 0.3416, 0.9986], ["Si", 0.3323, 0.672, 0.9989], ["Si", 0.3355, 0.1756, 0.9986], ["Si", 0.499, 0.5064, 0.0001], ["Si", 0.6713, 0.844, 0.9974], ["Si", 0.4957, 0.0017, 0.0001], ["Si", 0.6664, 0.3369, 0.0037], ["Si", 0.8302, 0.6699, 0.0001], ["Si", 0.8297, 0.1692, 0.0012], ["C", 0.1661, 0.6708, 0.0138], ["C", 0.3332, 0.0071, 0.013], ["C", 0.1694, 0.1741, 0.0124], ["C", 0.3322, 0.5057, 0.013], ["C", 0.5016, 0.8382, 0.0125], ["C", 0.4989, 0.3378, 0.014], ["C", 0.6656, 0.6746, 0.0128], ["C", 0.8359, 0.0056, 0.0129], ["C", 0.6629, 0.1665, 0.0145], ["C", 0.8317, 0.5048, 0.0151], ["C", 0.9987, 0.8377, 0.013], ["C", 0.9973, 0.3359, 0.0136], ["Si", 0.1668, 0.6673, 0.0544], ["Si", 0.3335, 0.0016, 0.0542], ["Si", 0.1675, 0.168, 0.0538], ["Si", 0.333, 0.5011, 0.054], ["Si", 0.5005, 0.8339, 0.0539], ["Si", 0.4989, 0.3336, 0.0548], ["Si", 0.6664, 0.6686, 0.054], ["Si", 0.8338, 0.0006, 0.0541], ["Si", 0.6657, 0.1658, 0.0551], ["Si", 0.8334, 0.5014, 0.0552], ["Si", 0.9997, 0.834, 0.0541], ["Si", 0.9998, 0.3334, 0.0544], ["C", 0.1667, 0.5, 0.0679], ["C", 0.3333, 0.8333, 0.0679], ["C", 0.1667, 1.0, 0.0679], ["C", 0.3333, 0.3333, 0.0679], ["C", 0.5, 0.6667, 0.0679], ["C", 0.5, 0.1667, 0.0679], ["C", 0.6667, 0.5, 0.0679], ["C", 0.8333, 0.8333, 0.0679], ["C", 0.6667, 1.0, 0.0679], ["C", 0.8333, 0.3333, 0.0679], ["C", 0.0, 0.6667, 0.0679], ["C", 0.0, 0.1667, 0.0679], ["Si", 0.1667, 0.5, 0.1089], ["Si", 0.3333, 0.8333, 0.1089], ["Si", 0.1667, 1.0, 0.1089], ["Si", 0.3333, 0.3333, 0.1089], ["Si", 0.5, 0.6667, 0.1089], ["Si", 0.5, 0.1667, 0.1089], ["Si", 0.6667, 0.5, 0.1089], ["Si", 0.8333, 0.8333, 0.1089], ["Si", 0.6667, 1.0, 0.1089], ["Si", 0.8333, 0.3333, 0.1089], ["Si", 0.0, 0.6667, 0.1089], ["Si", 0.0, 0.1667, 0.1089], ["C", 0.1667, 0.6667, 0.1225], ["C", 0.3333, 0.0, 0.1225], ["C", 0.1667, 0.1667, 0.1225], ["C", 0.3333, 0.5, 0.1225], ["C", 0.5, 0.8333, 0.1225], ["C", 0.5, 0.3333, 0.1225], ["C", 0.6667, 0.6667, 0.1225], ["C", 0.8333, 0.0, 0.1225], ["C", 0.6667, 0.1667, 0.1225], ["C", 0.8333, 0.5, 0.1225], ["C", 0.0, 0.8333, 0.1225], ["C", 0.0, 0.3333, 0.1225], ["Si", 0.1667, 0.6667, 0.1633], ["Si", 0.3333, 0.0, 0.1633], ["Si", 0.1667, 0.1667, 0.1633], ["Si", 0.3333, 0.5, 0.1633], ["Si", 0.5, 0.8333, 0.1633], ["Si", 0.5, 0.3333, 0.1633], ["Si", 0.6667, 0.6667, 0.1633], ["Si", 0.8333, 0.0, 0.1633], ["Si", 0.6667, 0.1667, 0.1633], ["Si", 0.8333, 0.5, 0.1633], ["Si", 0.0, 0.8333, 0.1633], ["Si", 0.0, 0.3333, 0.1633], ["C", 1.0, 0.5, 0.1768], ["C", 0.1667, 0.8333, 0.1768], ["C", 0.0, 0.0, 0.1768], ["C", 0.1667, 0.3333, 0.1768], ["C", 0.3333, 0.6667, 0.1768], ["C", 0.3333, 0.1667, 0.1768], ["C", 0.5, 0.5, 0.1768], ["C", 0.6667, 0.8333, 0.1768], ["C", 0.5, 1.0, 0.1768], ["C", 0.6667, 0.3333, 0.1768], ["C", 0.8333, 0.6667, 0.1768], ["C", 0.8333, 0.1667, 0.1768], ["Si", 1.0, 0.5, 0.2177], ["Si", 0.1667, 0.8333, 0.2177], ["Si", 0.0, 0.0, 0.2177], ["Si", 0.1667, 0.3333, 0.2177], ["Si", 0.3333, 0.6667, 0.2177], ["Si", 0.3333, 0.1667, 0.2177], ["Si", 0.5, 0.5, 0.2177], ["Si", 0.6667, 0.8333, 0.2177], ["Si", 0.5, 1.0, 0.2177], ["Si", 0.6667, 0.3333, 0.2177], ["Si", 0.8333, 0.6667, 0.2177], ["Si", 0.8333, 0.1667, 0.2177], ["C", 0.1667, 0.6667, 0.2314], ["C", 0.3333, 0.0, 0.2314], ["C", 0.1667, 0.1667, 0.2314], ["C", 0.3333, 0.5, 0.2314], ["C", 0.5, 0.8333, 0.2314], ["C", 0.5, 0.3333, 0.2314], ["C", 0.6667, 0.6667, 0.2314], ["C", 0.8333, 0.0, 0.2314], ["C", 0.6667, 0.1667, 0.2314], ["C", 0.8333, 0.5, 0.2314], ["C", 0.0, 0.8333, 0.2314], ["C", 0.0, 0.3333, 0.2314], ["H", 0.1667, 0.6667, 0.2545], ["H", 0.3333, 0.0, 0.2545], ["H", 0.1667, 0.1667, 0.2545], ["H", 0.3333, 0.5, 0.2545], ["H", 0.5, 0.8333, 0.2545], ["H", 0.5, 0.3333, 0.2545], ["H", 0.6667, 0.6667, 0.2545], ["H", 0.8333, 0.0, 0.2545], ["H", 0.6667, 0.1667, 0.2545], ["H", 0.8333, 0.5, 0.2545], ["H", 0.0, 0.8333, 0.2545], ["H", 0.0, 0.3333, 0.2545], ["Al", 0.7024, 0.0093, 0.8768], ["Al", 0.0745, 0.0735, 0.7612], ["O", 0.4205, 0.2756, 0.7168], ["O", 0.5237, 0.4024, 0.6694], ["O", 0.2609, 0.5036, 0.9031], ["O", 0.2238, 0.2121, 0.674], ["O", 0.1494, 0.2186, 0.9151], ["O", 0.6989, 0.3318, 0.7235], ["O", 0.4859, 0.993, 0.9626], ["O", 0.706, 0.24, 0.9203], ["Al", 0.0638, 0.6703, 0.7505], ["Al", 0.6125, 0.9239, 0.8222], ["O", 0.1288, 0.9762, 0.9125], ["Al", 0.6444, 0.0695, 0.941], ["O", 0.3873, 0.7595, 0.8126], ["O", 0.9164, 0.7874, 0.8156], ["Al", 0.3098, 0.821, 0.9469], ["O", 0.3316, 0.6885, 0.964], ["O", 0.6761, 0.3499, 0.6278], ["O", 0.9658, 0.6851, 0.9207], ["O", 0.2506, 0.4201, 0.7267], ["Al", 0.8395, 0.3476, 0.9496], ["O", 0.2021, 0.6357, 0.8586], ["O", 0.9625, 0.3443, 0.9204], ["O", 0.0491, 0.2338, 0.7582], ["O", 0.6957, 0.7341, 0.7647], ["O", 0.4028, 0.591, 0.7769], ["Al", 0.3106, 0.3458, 0.7006], ["O", 0.08, 0.758, 0.7182], ["O", 0.7028, 0.8491, 0.6274], ["O", 0.7091, 0.6946, 0.6699], ["Al", 0.7124, 0.5746, 0.7597], ["O", 0.7469, 0.1329, 0.7417], ["O", 0.8745, 0.8341, 0.7218], ["Si", 0.1096, 0.3948, 0.743], ["O", 0.8187, 0.6632, 0.9655], ["O", 0.2557, 0.8191, 0.9114], ["Al", 0.5443, 0.3755, 0.949], ["O", 0.814, 0.2505, 0.681], ["O", 0.1884, 0.863, 0.6299], ["O", 0.6577, 0.0142, 0.7885], ["O", 0.3223, 0.1774, 0.6276], ["Al", 0.2315, 0.4801, 0.8666], ["O", 0.6782, 0.4759, 0.9235], ["O", 0.4498, 0.8249, 0.754], ["O", 0.4563, 0.0174, 0.7242], ["O", 0.7581, 0.7481, 0.9155], ["Al", 0.9068, 0.2114, 0.8395], ["O", 0.2065, 0.3547, 0.627], ["O", 0.8662, 0.027, 0.8974], ["Al", 0.705, 0.7259, 0.7066], ["O", 0.1456, 0.5541, 0.7587], ["O", 0.4854, 0.9944, 0.6275], ["O", 0.1611, 0.3497, 0.964], ["Al", 0.4538, 0.6168, 0.8144], ["O", 0.241, 0.9064, 0.8272], ["O", 0.6903, 0.8782, 0.9624], ["Si", 0.8023, 0.6417, 0.9304], ["O", 0.0611, 0.7804, 0.8702], ["Al", 0.0666, 0.895, 0.8405], ["Al", 0.0201, 0.5993, 0.8592], ["Al", 0.3453, 0.9065, 0.6522], ["O", 0.7815, 0.2031, 0.8697], ["O", 0.5193, 0.9211, 0.8553], ["Al", 0.3056, 0.6988, 0.7775], ["O", 0.8904, 0.4726, 0.8817], ["O", 0.0214, 0.8974, 0.6745], ["O", 0.6661, 0.3304, 0.9679], ["Al", 0.61, 0.3977, 0.7021], ["Si", 0.6709, 0.5387, 0.6508], ["O", 0.9104, 0.2602, 0.8044], ["Al", 0.8485, 0.134, 0.7768], ["Si", 0.2669, 0.9574, 0.7919], ["O", 0.3067, 0.015, 0.6763], ["O", 0.9645, 0.5605, 0.8246], ["O", 0.6421, 0.5519, 0.7241], ["O", 0.9716, 0.3782, 0.7247], ["O", 0.772, 0.4892, 0.6738], ["O", 0.345, 0.774, 0.6795], ["Al", 0.1741, 0.0446, 0.6536], ["Al", 0.7934, 0.8271, 0.797], ["O", 0.9017, 0.9956, 0.7792], ["O", 0.632, 0.7671, 0.8174], ["Al", 0.49, 0.8851, 0.7043], ["Al", 0.166, 0.1015, 0.9401], ["Al", 0.0489, 0.1281, 0.8831], ["O", 0.3365, 0.6783, 0.627], ["O", 0.8061, 0.1651, 0.6311], ["Al", 0.8497, 0.8712, 0.6512], ["O", 0.9814, 0.4843, 0.6304], ["O", 0.8955, 0.6132, 0.7655], ["Al", 0.3418, 0.0863, 0.7117], ["O", 0.1996, 0.7953, 0.7756], ["O", 0.7838, 0.0171, 0.841], ["Si", 0.7589, 0.0849, 0.6633], ["O", 0.0637, 0.2933, 0.8626], ["O", 0.3598, 0.5033, 0.8412], ["O", 0.5195, 0.505, 0.6265], ["O", 0.5997, 0.0003, 0.6771], ["Al", 0.5334, 0.7171, 0.7522], ["O", 0.9761, 0.4952, 0.9668], ["O", 0.5678, 0.7686, 0.7149], ["O", 0.8016, 0.1731, 0.965], ["Al", 0.7577, 0.8988, 0.926], ["Al", 0.3328, 0.6246, 0.6611], ["Si", 0.8404, 0.3204, 0.8956], ["Al", 0.5441, 0.0236, 0.7597], ["Al", 0.8565, 0.5982, 0.8048], ["O", 0.0792, 0.0466, 0.8541], ["Al", 0.8248, 0.3865, 0.6512], ["O", 0.3502, 0.4881, 0.6746], ["O", 0.3468, 0.1943, 0.9607], ["O", 0.6241, 0.9503, 0.9131], ["Si", 0.0285, 0.8721, 0.7089], ["Si", 0.8023, 0.268, 0.7178], ["O", 0.8093, 0.6517, 0.6276], ["Al", 0.3308, 0.8092, 0.845], ["O", 0.6736, 0.5189, 0.7957], ["O", 0.1483, 0.0277, 0.7272], ["O", 0.0174, 0.0201, 0.9638], ["O", 0.8458, 0.0078, 0.6732], ["Al", 0.1481, 0.3782, 0.9271], ["O", 0.0117, 0.9971, 0.6283], ["O", 0.4314, 0.0543, 0.7829], ["O", 0.183, 0.8498, 0.9654], ["Al", 0.3493, 0.3499, 0.6466], ["O", 0.5001, 0.4927, 0.9654], ["O", 0.1712, 0.0319, 0.7861], ["Si", 0.1052, 0.8192, 0.9057]]}, "structure_after_r2scan": {"lattice_angstrom": [[9.228, 5.328, 0.0], [-9.228, 5.328, 0.0], [0.0, 0.0, 46.255]], "sites_fractional": [["Si", 0.9981, 0.4951, 0.5947], ["Si", 0.1701, 0.8351, 0.5935], ["Si", 0.0039, 0.999, 0.5925], ["Si", 0.1741, 0.3356, 0.5931], ["Si", 0.3359, 0.6674, 0.5918], ["Si", 0.3331, 0.1647, 0.5913], ["Si", 0.5056, 0.5021, 0.5906], ["Si", 0.6729, 0.8336, 0.5932], ["Si", 0.4978, 0.9973, 0.5928], ["Si", 0.6673, 0.3349, 0.5915], ["Si", 0.8322, 0.6622, 0.5916], ["Si", 0.83, 0.1631, 0.5941], ["C", 0.1654, 0.6647, 0.5805], ["C", 0.3336, 0.9993, 0.5783], ["C", 0.1673, 0.1662, 0.5786], ["C", 0.3376, 0.5024, 0.5784], ["C", 0.5041, 0.8335, 0.5793], ["C", 0.5003, 0.3321, 0.5783], ["C", 0.6696, 0.6674, 0.578], ["C", 0.8371, 0.0023, 0.5797], ["C", 0.6665, 0.166, 0.5799], ["C", 0.8356, 0.4986, 0.5785], ["C", 0.0009, 0.8305, 0.5796], ["C", 0.0009, 0.3302, 0.581], ["Si", 0.1656, 0.6661, 0.5388], ["Si", 0.3331, 0.9996, 0.538], ["Si", 0.1662, 0.1664, 0.5381], ["Si", 0.3343, 0.5007, 0.5379], ["Si", 0.501, 0.8332, 0.5384], ["Si", 0.4999, 0.3327, 0.5377], ["Si", 0.6669, 0.667, 0.5377], ["Si", 0.8343, 0.0011, 0.5385], ["Si", 0.6666, 0.1664, 0.5384], ["Si", 0.8342, 0.5, 0.538], ["Si", 0.0003, 0.8325, 0.5383], ["Si", 0.9999, 0.3322, 0.539], ["C", 0.1667, 0.5, 0.5245], ["C", 0.3333, 0.8333, 0.5245], ["C", 0.1667, 1.0, 0.5245], ["C", 0.3333, 0.3333, 0.5245], ["C", 0.5, 0.6667, 0.5245], ["C", 0.5, 0.1667, 0.5245], ["C", 0.6667, 0.5, 0.5245], ["C", 0.8333, 0.8333, 0.5245], ["C", 0.6667, 1.0, 0.5245], ["C", 0.8333, 0.3333, 0.5245], ["C", 0.0, 0.6667, 0.5245], ["C", 0.0, 0.1667, 0.5245], ["Si", 0.1667, 0.5, 0.4836], ["Si", 0.3333, 0.8333, 0.4836], ["Si", 0.1667, 1.0, 0.4836], ["Si", 0.3333, 0.3333, 0.4836], ["Si", 0.5, 0.6667, 0.4836], ["Si", 0.5, 0.1667, 0.4836], ["Si", 0.6667, 0.5, 0.4836], ["Si", 0.8333, 0.8333, 0.4836], ["Si", 0.6667, 1.0, 0.4836], ["Si", 0.8333, 0.3333, 0.4836], ["Si", 0.0, 0.6667, 0.4836], ["Si", 0.0, 0.1667, 0.4836], ["C", 0.1667, 0.6667, 0.47], ["C", 0.3333, 0.0, 0.47], ["C", 0.1667, 0.1667, 0.47], ["C", 0.3333, 0.5, 0.47], ["C", 0.5, 0.8333, 0.47], ["C", 0.5, 0.3333, 0.47], ["C", 0.6667, 0.6667, 0.47], ["C", 0.8333, 0.0, 0.47], ["C", 0.6667, 0.1667, 0.47], ["C", 0.8333, 0.5, 0.47], ["C", 0.0, 0.8333, 0.47], ["C", 0.0, 0.3333, 0.47], ["Si", 0.1667, 0.6667, 0.4291], ["Si", 0.3333, 0.0, 0.4291], ["Si", 0.1667, 0.1667, 0.4291], ["Si", 0.3333, 0.5, 0.4291], ["Si", 0.5, 0.8333, 0.4291], ["Si", 0.5, 0.3333, 0.4291], ["Si", 0.6667, 0.6667, 0.4291], ["Si", 0.8333, 0.0, 0.4291], ["Si", 0.6667, 0.1667, 0.4291], ["Si", 0.8333, 0.5, 0.4291], ["Si", 0.0, 0.8333, 0.4291], ["Si", 0.0, 0.3333, 0.4291], ["C", 1.0, 0.5, 0.4157], ["C", 0.1667, 0.8333, 0.4157], ["C", 0.0, 0.0, 0.4157], ["C", 0.1667, 0.3333, 0.4157], ["C", 0.3333, 0.6667, 0.4157], ["C", 0.3333, 0.1667, 0.4157], ["C", 0.5, 0.5, 0.4157], ["C", 0.6667, 0.8333, 0.4157], ["C", 0.5, 1.0, 0.4157], ["C", 0.6667, 0.3333, 0.4157], ["C", 0.8333, 0.6667, 0.4157], ["C", 0.8333, 0.1667, 0.4157], ["Si", 1.0, 0.5, 0.3747], ["Si", 0.1667, 0.8333, 0.3747], ["Si", 0.0, 0.0, 0.3747], ["Si", 0.1667, 0.3333, 0.3747], ["Si", 0.3333, 0.6667, 0.3747], ["Si", 0.3333, 0.1667, 0.3747], ["Si", 0.5, 0.5, 0.3747], ["Si", 0.6667, 0.8333, 0.3747], ["Si", 0.5, 1.0, 0.3747], ["Si", 0.6667, 0.3333, 0.3747], ["Si", 0.8333, 0.6667, 0.3747], ["Si", 0.8333, 0.1667, 0.3747], ["C", 0.1667, 0.6667, 0.3611], ["C", 0.3333, 0.0, 0.3611], ["C", 0.1667, 0.1667, 0.3611], ["C", 0.3333, 0.5, 0.3611], ["C", 0.5, 0.8333, 0.3611], ["C", 0.5, 0.3333, 0.3611], ["C", 0.6667, 0.6667, 0.3611], ["C", 0.8333, 0.0, 0.3611], ["C", 0.6667, 0.1667, 0.3611], ["C", 0.8333, 0.5, 0.3611], ["C", 0.0, 0.8333, 0.3611], ["C", 0.0, 0.3333, 0.3611], ["H", 0.1667, 0.6667, 0.338], ["H", 0.3333, 0.0, 0.338], ["H", 0.1667, 0.1667, 0.338], ["H", 0.3333, 0.5, 0.338], ["H", 0.5, 0.8333, 0.338], ["H", 0.5, 0.3333, 0.338], ["H", 0.6667, 0.6667, 0.338], ["H", 0.8333, 0.0, 0.338], ["H", 0.6667, 0.1667, 0.338], ["H", 0.8333, 0.5, 0.338], ["H", 0.0, 0.8333, 0.338], ["H", 0.0, 0.3333, 0.338], ["Si", 0.9951, 0.4996, 0.0007], ["Si", 0.1636, 0.8332, 0.0], ["Si", 0.002, 0.0018, 0.999], ["Si", 0.164, 0.3362, 0.9984], ["Si", 0.3306, 0.6669, 0.999], ["Si", 0.3332, 0.1699, 0.9988], ["Si", 0.4974, 0.5012, 0.9997], ["Si", 0.6695, 0.8405, 0.9976], ["Si", 0.4941, 0.9972, 0.0003], ["Si", 0.6651, 0.332, 0.0037], ["Si", 0.8286, 0.6648, 0.9999], ["Si", 0.8294, 0.1653, 0.0017], ["C", 0.1639, 0.6663, 0.0134], ["C", 0.3315, 0.0025, 0.013], ["C", 0.1676, 0.1697, 0.0124], ["C", 0.3311, 0.5012, 0.0127], ["C", 0.5001, 0.8342, 0.0126], ["C", 0.4976, 0.3334, 0.0139], ["C", 0.6643, 0.6707, 0.0123], ["C", 0.835, 0.0014, 0.0129], ["C", 0.6617, 0.1625, 0.0147], ["C", 0.8303, 0.5009, 0.0149], ["C", 0.997, 0.8327, 0.0129], ["C", 0.9971, 0.3326, 0.0136], ["Si", 0.1659, 0.6662, 0.0542], ["Si", 0.3332, 0.0009, 0.0542], ["Si", 0.1672, 0.1674, 0.0538], ["Si", 0.3328, 0.5003, 0.0538], ["Si", 0.5004, 0.8332, 0.0539], ["Si", 0.4987, 0.3329, 0.0547], ["Si", 0.666, 0.668, 0.0538], ["Si", 0.8338, 0.9998, 0.0541], ["Si", 0.6653, 0.165, 0.0552], ["Si", 0.8332, 0.5008, 0.055], ["Si", 0.9994, 0.8329, 0.054], ["Si", 0.9999, 0.333, 0.0543], ["C", 0.1667, 0.5, 0.0679], ["C", 0.3333, 0.8333, 0.0679], ["C", 0.1667, 1.0, 0.0679], ["C", 0.3333, 0.3333, 0.0679], ["C", 0.5, 0.6667, 0.0679], ["C", 0.5, 0.1667, 0.0679], ["C", 0.6667, 0.5, 0.0679], ["C", 0.8333, 0.8333, 0.0679], ["C", 0.6667, 1.0, 0.0679], ["C", 0.8333, 0.3333, 0.0679], ["C", 0.0, 0.6667, 0.0679], ["C", 0.0, 0.1667, 0.0679], ["Si", 0.1667, 0.5, 0.1089], ["Si", 0.3333, 0.8333, 0.1089], ["Si", 0.1667, 1.0, 0.1089], ["Si", 0.3333, 0.3333, 0.1089], ["Si", 0.5, 0.6667, 0.1089], ["Si", 0.5, 0.1667, 0.1089], ["Si", 0.6667, 0.5, 0.1089], ["Si", 0.8333, 0.8333, 0.1089], ["Si", 0.6667, 1.0, 0.1089], ["Si", 0.8333, 0.3333, 0.1089], ["Si", 0.0, 0.6667, 0.1089], ["Si", 0.0, 0.1667, 0.1089], ["C", 0.1667, 0.6667, 0.1225], ["C", 0.3333, 0.0, 0.1225], ["C", 0.1667, 0.1667, 0.1225], ["C", 0.3333, 0.5, 0.1225], ["C", 0.5, 0.8333, 0.1225], ["C", 0.5, 0.3333, 0.1225], ["C", 0.6667, 0.6667, 0.1225], ["C", 0.8333, 0.0, 0.1225], ["C", 0.6667, 0.1667, 0.1225], ["C", 0.8333, 0.5, 0.1225], ["C", 0.0, 0.8333, 0.1225], ["C", 0.0, 0.3333, 0.1225], ["Si", 0.1667, 0.6667, 0.1633], ["Si", 0.3333, 0.0, 0.1633], ["Si", 0.1667, 0.1667, 0.1633], ["Si", 0.3333, 0.5, 0.1633], ["Si", 0.5, 0.8333, 0.1633], ["Si", 0.5, 0.3333, 0.1633], ["Si", 0.6667, 0.6667, 0.1633], ["Si", 0.8333, 0.0, 0.1633], ["Si", 0.6667, 0.1667, 0.1633], ["Si", 0.8333, 0.5, 0.1633], ["Si", 0.0, 0.8333, 0.1633], ["Si", 0.0, 0.3333, 0.1633], ["C", 1.0, 0.5, 0.1768], ["C", 0.1667, 0.8333, 0.1768], ["C", 0.0, 0.0, 0.1768], ["C", 0.1667, 0.3333, 0.1768], ["C", 0.3333, 0.6667, 0.1768], ["C", 0.3333, 0.1667, 0.1768], ["C", 0.5, 0.5, 0.1768], ["C", 0.6667, 0.8333, 0.1768], ["C", 0.5, 1.0, 0.1768], ["C", 0.6667, 0.3333, 0.1768], ["C", 0.8333, 0.6667, 0.1768], ["C", 0.8333, 0.1667, 0.1768], ["Si", 1.0, 0.5, 0.2177], ["Si", 0.1667, 0.8333, 0.2177], ["Si", 0.0, 0.0, 0.2177], ["Si", 0.1667, 0.3333, 0.2177], ["Si", 0.3333, 0.6667, 0.2177], ["Si", 0.3333, 0.1667, 0.2177], ["Si", 0.5, 0.5, 0.2177], ["Si", 0.6667, 0.8333, 0.2177], ["Si", 0.5, 1.0, 0.2177], ["Si", 0.6667, 0.3333, 0.2177], ["Si", 0.8333, 0.6667, 0.2177], ["Si", 0.8333, 0.1667, 0.2177], ["C", 0.1667, 0.6667, 0.2314], ["C", 0.3333, 0.0, 0.2314], ["C", 0.1667, 0.1667, 0.2314], ["C", 0.3333, 0.5, 0.2314], ["C", 0.5, 0.8333, 0.2314], ["C", 0.5, 0.3333, 0.2314], ["C", 0.6667, 0.6667, 0.2314], ["C", 0.8333, 0.0, 0.2314], ["C", 0.6667, 0.1667, 0.2314], ["C", 0.8333, 0.5, 0.2314], ["C", 0.0, 0.8333, 0.2314], ["C", 0.0, 0.3333, 0.2314], ["H", 0.1667, 0.6667, 0.2545], ["H", 0.3333, 0.0, 0.2545], ["H", 0.1667, 0.1667, 0.2545], ["H", 0.3333, 0.5, 0.2545], ["H", 0.5, 0.8333, 0.2545], ["H", 0.5, 0.3333, 0.2545], ["H", 0.6667, 0.6667, 0.2545], ["H", 0.8333, 0.0, 0.2545], ["H", 0.6667, 0.1667, 0.2545], ["H", 0.8333, 0.5, 0.2545], ["H", 0.0, 0.8333, 0.2545], ["H", 0.0, 0.3333, 0.2545], ["Al", 0.6935, 0.9843, 0.8764], ["Al", 0.0693, 0.041, 0.7605], ["O", 0.4213, 0.2486, 0.7155], ["O", 0.523, 0.3823, 0.6688], ["O", 0.2568, 0.4746, 0.9021], ["O", 0.2228, 0.1908, 0.6731], ["O", 0.1406, 0.1928, 0.915], ["O", 0.6995, 0.3093, 0.7233], ["O", 0.4834, 0.9842, 0.9627], ["O", 0.7018, 0.2177, 0.9207], ["Al", 0.0614, 0.6407, 0.7498], ["Al", 0.6057, 0.8915, 0.8218], ["O", 0.1223, 0.9533, 0.912], ["Al", 0.6458, 0.0465, 0.9426], ["O", 0.385, 0.7298, 0.8123], ["O", 0.9118, 0.7558, 0.8152], ["Al", 0.3081, 0.8133, 0.9473], ["O", 0.3293, 0.681, 0.9642], ["O", 0.6784, 0.357, 0.6273], ["O", 0.9547, 0.6639, 0.92], ["O", 0.2491, 0.3886, 0.727], ["Al", 0.8328, 0.3339, 0.9495], ["O", 0.1961, 0.6054, 0.8581], ["O", 0.9582, 0.324, 0.9201], ["O", 0.0442, 0.2017, 0.7578], ["O", 0.6923, 0.7036, 0.7643], ["O", 0.4016, 0.5617, 0.7767], ["Al", 0.3118, 0.3209, 0.7001], ["O", 0.0767, 0.7286, 0.7175], ["O", 0.7023, 0.842, 0.6275], ["O", 0.7087, 0.6719, 0.6695], ["Al", 0.7097, 0.5447, 0.759], ["O", 0.7442, 0.1065, 0.7416], ["O", 0.8757, 0.8094, 0.7214], ["Si", 0.107, 0.3634, 0.7427], ["O", 0.8158, 0.6544, 0.9651], ["O", 0.2472, 0.7951, 0.9118], ["Al", 0.5358, 0.3591, 0.9495], ["O", 0.8076, 0.2242, 0.6812], ["O", 0.1891, 0.8572, 0.6293], ["O", 0.6523, 0.9792, 0.7877], ["O", 0.323, 0.1677, 0.6269], ["Al", 0.2257, 0.449, 0.8659], ["O", 0.6707, 0.4558, 0.9237], ["O", 0.444, 0.7925, 0.7536], ["O", 0.4561, 0.9885, 0.7235], ["O", 0.7428, 0.7242, 0.9155], ["Al", 0.8989, 0.1844, 0.8391], ["O", 0.2108, 0.3545, 0.6274], ["O", 0.8586, 0.0009, 0.8967], ["Al", 0.7056, 0.7012, 0.7061], ["O", 0.1431, 0.5232, 0.7583], ["O", 0.4847, 0.988, 0.6274], ["O", 0.1583, 0.3393, 0.9638], ["Al", 0.4527, 0.5852, 0.814], ["O", 0.2356, 0.8752, 0.8267], ["O", 0.6868, 0.8785, 0.962], ["Si", 0.7925, 0.6221, 0.9305], ["O", 0.0569, 0.7528, 0.8699], ["Al", 0.0617, 0.8659, 0.84], ["Al", 0.0145, 0.5704, 0.8592], ["Al", 0.344, 0.8811, 0.6511], ["O", 0.7757, 0.1785, 0.8695], ["O", 0.5126, 0.8916, 0.8549], ["Al", 0.3028, 0.6671, 0.7773], ["O", 0.8821, 0.4466, 0.8814], ["O", 0.0215, 0.874, 0.6738], ["O", 0.6621, 0.3195, 0.968], ["Al", 0.6109, 0.3739, 0.7011], ["Si", 0.6721, 0.5152, 0.6494], ["O", 0.903, 0.2286, 0.8037], ["Al", 0.8434, 0.1018, 0.7764], ["Si", 0.2619, 0.9253, 0.7914], ["O", 0.3075, 0.9914, 0.6756], ["O", 0.9589, 0.5281, 0.8245], ["O", 0.6411, 0.5264, 0.7233], ["O", 0.9711, 0.3489, 0.724], ["O", 0.7719, 0.4655, 0.6734], ["O", 0.3393, 0.7466, 0.6791], ["Al", 0.1759, 0.0221, 0.6526], ["Al", 0.7893, 0.7963, 0.7966], ["O", 0.8972, 0.9641, 0.7787], ["O", 0.6294, 0.7368, 0.8175], ["Al", 0.4878, 0.8561, 0.703], ["Al", 0.1618, 0.0788, 0.9401], ["Al", 0.0422, 0.0991, 0.883], ["O", 0.3334, 0.6759, 0.6273], ["O", 0.8034, 0.1614, 0.6314], ["Al", 0.8479, 0.8476, 0.6502], ["O", 0.9787, 0.4729, 0.63], ["O", 0.8933, 0.584, 0.765], ["Al", 0.3435, 0.0597, 0.711], ["O", 0.1961, 0.7633, 0.7752], ["O", 0.7754, 0.9908, 0.8408], ["Si", 0.7574, 0.0625, 0.6626], ["O", 0.0568, 0.2639, 0.8619], ["O", 0.3529, 0.4722, 0.8403], ["O", 0.5192, 0.4945, 0.6265], ["O", 0.5972, 0.9707, 0.6758], ["Al", 0.5305, 0.6875, 0.7516], ["O", 0.9704, 0.4832, 0.9661], ["O", 0.5694, 0.745, 0.7146], ["O", 0.8008, 0.1648, 0.9658], ["Al", 0.7485, 0.8781, 0.9254], ["Al", 0.3219, 0.5961, 0.6596], ["Si", 0.8333, 0.2951, 0.8957], ["Al", 0.5392, 0.991, 0.7592], ["Al", 0.8523, 0.5659, 0.8044], ["O", 0.0721, 0.0159, 0.8541], ["Al", 0.8227, 0.3618, 0.6502], ["O", 0.3471, 0.4677, 0.6751], ["O", 0.3441, 0.1838, 0.9605], ["O", 0.6179, 0.9324, 0.9128], ["Si", 0.0289, 0.8458, 0.708], ["Si", 0.7999, 0.2419, 0.7178], ["O", 0.8134, 0.6497, 0.6274], ["Al", 0.3253, 0.778, 0.8445], ["O", 0.6701, 0.4877, 0.7948], ["O", 0.1499, 0.9997, 0.7266], ["O", 0.0156, 0.0076, 0.9639], ["O", 0.8498, 0.9906, 0.6721], ["Al", 0.1421, 0.3547, 0.9267], ["O", 0.0122, 0.9841, 0.6281], ["O", 0.4265, 0.022, 0.7823], ["O", 0.1823, 0.846, 0.9652], ["Al", 0.3482, 0.3335, 0.6464], ["O", 0.4979, 0.4828, 0.965], ["O", 0.1642, 0.9976, 0.7854], ["Si", 0.0975, 0.7951, 0.9055]]}, "definitions": "The barrier for holes is the channel's valence edge less the insulator's, and that for electrons is the insulator's conduction edge less the channel's. By our own rule, the glass's valence edge passes over one filled level for every 20 anions, which in oxides usually puts it 0.2 to 0.7 eV under the highest, and with nitrogen can put it further. Its conduction edge passes over up to as many empty levels that are spread over fewer than ten atoms.", "run_times": ["r²SCAN and HSE06 on the channel's crystal (8 atoms): 8 s on 16 vCPUs (Intel Xeon).", "melt, quench and vibrations of the glass with PET-MAD, 6 runs (117 atoms): 1,820 to 1,961 s each on 4 vCPUs (AMD EPYC).", "r²SCAN relaxation of the glass in the DFT code, 6 runs (117 atoms): 81 to 266 s each on 16 vCPUs (AMD EPYC).", "levels of the glass in the DFT code, once with HSE06 and twice with dielectric-dependent PBE0, 6 runs (117 atoms): 115 to 319 s each on 16 vCPUs (AMD EPYC).", "melt and quench of the insulator on the channel with PET-MAD, 10 runs (297 atoms): 975 to 6,351 s each on 16 vCPUs (AMD EPYC, Intel Xeon).", "r²SCAN relaxation of the stack in the DFT code, 10 runs (393 atoms): 176 to 672 s each on 16 vCPUs (AMD EPYC, Intel Xeon)."]}